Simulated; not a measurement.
{"formula": "Sc5Sb3S", "space_group": "P6_3/mcm", "property": "phonon spectrum", "method": {"name": "harmonic phonons by finite displacements in r²SCAN", "program": "The DFT code for the forces and phonopy 4.13 for the interpolation, with our own scripts for the force constants and sums", "known_error": "In our tests on crystals that r²SCAN makes magnetic metals, the highest optical frequency at Γ, without any longitudinal shift, was typically 4% from the measured one and at worst 19% (12 crystals), but it gave a stable ferromagnet (hcp Co) a large imaginary mode in two programs."}, "notes": ["The force constants are from frozen waves at 4 distinct wavevectors, on a superlattice that is at least 12 Å across.", "The electrons are smeared by 0.15 eV, which weakens any anomaly that comes from the Fermi surface.", "The sums over the modes are given whether or not the crystal survives to each temperature, and leave out anharmonicity, thermal expansion, the electrons' part and the spins' part.", "The k-points can move a metal's low modes far: in our tests a denser mesh raised one by half in one metal, and made a large imaginary one real in another.", "The spectrum is that of this magnetic state, and weak moments that the real metal lacks could hide an instability.", "An instability that the Fermi surface causes between the calculated wavevectors could be missed, as could a weak one to a uniform strain.", "The Debye temperature is that of a Debye spectrum with the same mean frequency, and can lie far from the usual one, which rests on the sound waves.", "The dispersion's lines are in the reciprocal axes of the conventional cell, and run from Γ up to the wave that doubles the primitive cell. A point with * is interpolated, which is least sure for the lowest branches, and can make a real mode imaginary.", "The values leave out spin–orbit coupling."], "caution": "The crystal's structure or ground state is in some doubt; see the notes after the results.", "structure": {"cell": {"a": 8.469, "c": 6.169}, "sites": [["Sc", "4d", "1/3", "2/3", 0], ["Sc", "6g", 0.2489, 0, 0.25], ["Sb", "6g", 0.6017, 0, 0.25], ["S", "2b", 0, 0, 0]], "relaxed_in": "r²SCAN", "starting_structure": "a calculated one from the Open Quantum Materials Database"}, "values": {"has_imaginary_modes": false, "highest_frequency_cm-1": 378, "optical_frequencies_at_gamma_cm-1": [85, 86, 86, 87, 87, 106, 107, 107, 110, 110, 117, 120, 120, 127, 132, 132, 132, 138, 138, 139, 168, 172, 172, 172, 175, 192, 192, 194, 194, 206, 206, 206, 206, 208, 208, 208, 212, 212, 224, 224, 224, 224, 251, 251, 252, 254, 262, 269, 298, 298, 378], "frequencies_at_zone_boundary_cm-1": {"M": [55, 65, 67, 74, 85, 86, 87, 97, 99, 107, 109, 110, 112, 116, 119, 120, 121, 123, 129, 132, 133, 135, 139, 157, 170, 172, 173, 174, 190, 191, 192, 198, 201, 202, 203, 204, 208, 208, 208, 217, 219, 219, 220, 225, 229, 252, 253, 254, 255, 262, 264, 300, 301, 377], "A": [73, 73, 73, 73, 90, 90, 90, 90, 96, 96, 109, 109, 112, 112, 112, 112, 119, 119, 129, 129, 129, 129, 135, 135, 177, 177, 177, 177, 198, 198, 201, 201, 201, 201, 202, 202, 210, 210, 210, 210, 222, 222, 223, 223, 223, 223, 234, 234, 279, 279, 279, 279, 329, 329], "L": [79, 79, 80, 80, 84, 84, 96, 96, 98, 98, 110, 110, 115, 115, 116, 116, 121, 121, 122, 122, 130, 130, 136, 136, 179, 179, 180, 180, 191, 191, 196, 196, 199, 199, 203, 203, 206, 206, 209, 209, 218, 218, 224, 224, 226, 226, 233, 233, 281, 281, 283, 283, 328, 328]}, "dispersion_cm-1": {"(ζ, 0, 0)": {"ζ = 0": [0, 0, 0, 85, 86, 86, 87, 87, 106, 107, 107, 111, 111, 117, 120, 120, 127, 132, 132, 132, 138, 138, 139, 168, 172, 172, 172, 175, 192, 192, 194, 194, 206, 206, 206, 206, 208, 208, 208, 212, 212, 224, 224, 224, 224, 251, 251, 252, 255, 262, 269, 298, 298, 378], "ζ = 1/4*": [33, 37, 63, 80, 85, 86, 87, 91, 93, 107, 107, 109, 115, 117, 121, 123, 123, 129, 129, 131, 135, 136, 140, 168, 171, 172, 173, 174, 191, 193, 193, 194, 203, 203, 205, 205, 208, 209, 209, 214, 215, 221, 221, 225, 228, 251, 252, 253, 255, 262, 267, 299, 299, 377], "ζ = 1/2": [55, 65, 67, 74, 85, 86, 87, 97, 99, 107, 109, 110, 112, 116, 119, 120, 121, 123, 129, 132, 133, 135, 139, 157, 170, 172, 173, 174, 190, 191, 192, 198, 201, 202, 203, 204, 208, 208, 208, 217, 219, 219, 220, 225, 229, 252, 253, 254, 255, 262, 264, 300, 301, 377]}, "(ζ, ζ, 0)": {"ζ = 0": [0, 0, 0, 85, 86, 86, 87, 87, 106, 107, 107, 111, 111, 117, 120, 120, 127, 132, 132, 132, 138, 138, 139, 168, 172, 172, 172, 175, 192, 192, 194, 194, 206, 206, 206, 206, 208, 208, 208, 212, 212, 224, 224, 224, 224, 251, 251, 252, 255, 262, 269, 298, 298, 378], "ζ = 1/3*": [64, 64, 65, 79, 86, 90, 90, 90, 106, 106, 106, 106, 118, 118, 118, 118, 123, 127, 129, 131, 131, 133, 133, 163, 163, 171, 171, 175, 186, 188, 198, 198, 200, 200, 200, 207, 208, 209, 210, 210, 221, 221, 226, 226, 229, 253, 253, 253, 255, 263, 263, 301, 301, 377], "ζ = 1/2": [55, 65, 67, 74, 85, 86, 87, 97, 99, 107, 109, 110, 112, 116, 119, 120, 121, 123, 129, 132, 133, 135, 139, 157, 170, 172, 173, 174, 190, 191, 192, 198, 201, 202, 203, 204, 208, 208, 208, 217, 219, 219, 220, 225, 229, 252, 253, 254, 255, 262, 264, 300, 301, 377]}, "(0, 0, ζ)": {"ζ = 0": [0, 0, 0, 85, 86, 86, 87, 87, 106, 107, 107, 111, 111, 117, 120, 120, 127, 132, 132, 132, 138, 138, 139, 168, 172, 172, 172, 175, 192, 192, 194, 194, 206, 206, 206, 206, 208, 208, 208, 212, 212, 224, 224, 224, 224, 251, 251, 252, 255, 262, 269, 298, 298, 378], "ζ = 1/4*": [40, 40, 57, 85, 85, 87, 87, 97, 103, 103, 106, 109, 109, 117, 120, 121, 121, 121, 127, 127, 134, 134, 137, 155, 173, 173, 179, 179, 184, 184, 201, 201, 203, 203, 206, 208, 208, 209, 209, 210, 217, 224, 224, 224, 224, 244, 246, 252, 261, 261, 279, 293, 293, 366], "ζ = 1/2": [73, 73, 73, 73, 90, 90, 90, 90, 96, 96, 109, 109, 112, 112, 112, 112, 119, 119, 129, 129, 129, 129, 135, 135, 177, 177, 177, 177, 198, 198, 201, 201, 201, 201, 202, 202, 210, 210, 210, 210, 222, 222, 223, 223, 223, 223, 234, 234, 279, 279, 279, 279, 329, 329]}}, "density_of_states": {"bin_width_cm-1": 20, "percent_of_modes": [0, 0, 1, 4, 11, 12, 15, 1, 6, 11, 14, 9, 5, 3, 4, 1, 0, 0, 1]}, "mean_frequency_cm-1": 172, "mean_frequency_by_element_cm-1": {"Sc": 186, "Sb": 120, "S": 260}, "debye_temperature_of_the_mean_frequency_K": 330, "widest_gap_cm-1": 0, "zero_point_energy_meV_per_atom": 32.0, "vibrational_free_energy_meV_per_atom": {"50 K": 32, "100 K": 28, "200 K": 10, "298 K": -19, "600 K": -150, "1000 K": -383}, "vibrational_entropy_J_per_K_mol_atoms": {"50 K": 2.8, "100 K": 10.4, "200 K": 23.5, "298 K": 32.6, "600 K": 49.4, "1000 K": 62.0}, "isochoric_heat_capacity_J_per_K_mol_atoms": {"50 K": 6.6, "100 K": 15.4, "200 K": 21.7, "298 K": 23.4, "600 K": 24.5, "1000 K": 24.8}, "isochoric_specific_heat_at_298_K_J_per_g_K": 0.338, "mean_on_site_force_constant_N_per_m": {"Sc": 99, "Sb": 118, "S": 139}, "rms_displacement_along_one_axis_at_298_K_Å": {"Sc": 0.086, "Sb": 0.08, "S": 0.079}, "rms_displacement_along_one_axis_at_0_K_Å": {"Sc": 0.048, "Sb": 0.036, "S": 0.048}, "rms_displacement_by_axis_at_298_K_Å": {"Sc": {"c": 0.096, "perpendicular to c": 0.08}, "Sb": {"c": 0.093, "perpendicular to c": 0.072}, "S": {"c": 0.074, "perpendicular to c": 0.082}}}, "ground_state": {"method": "r²SCAN", "program": "dft", "energy_above_hull_meV_per_atom": 4, "magnetic_order": "antiferromagnetic"}, "notes_on_the_results": {"notes": ["The zone's boundary is listed only where a wave doubles the cell. The softest mode there has 84% of its kinetic energy on Sb and 16% on Sc, and moves the atoms mostly along c. Sb moves furthest.", "The spectrum has no gap wider than 6 cm⁻¹.", "The forces are those of its calculated antiferromagnetic order at 0 K.", "The remaining notes are on the crystal's structure and ground state.", "DFT often gives a metal weak moments that the real one lacks, so this one's may not be real."]}, "run_times": {"this_property": ["r²SCAN single point, 30 runs (spin-polarised): from 71 s (18 atoms, 288 k-points) to 17 min (36 atoms, 144 k-points) on 16 vCPUs, summing to 3.4 h.", "phonopy, phonon spectrum and thermal properties from given force constants (18 atoms): 4 s on 4 vCPUs (AMD EPYC).", "phonopy, phonon density of states from given force constants (18 atoms): 3 s on 4 vCPUs (AMD EPYC).", "phonopy, phonon dispersion from given force constants (18 atoms): 3 s on 4 vCPUs (AMD EPYC).", "Together these used 55 vCPU-hours."]}}